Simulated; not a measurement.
{"formula": "RbTeF5", "space_group": "Pnma", "property": "relaxed structure and formation energy", "method": {"name": "r²SCAN", "program": "our DFT code", "known_error": "On oxides and halides in our tests, it missed measured formation enthalpies by 0.07 eV per atom and volumes by 1% on average. Its competing phases and elements may have used any of our builds. Put on one zero, their energies agreed within 0.13 meV per atom in nine of ten, but about one magnetic run in fifty ended in another state."}, "notes": ["A learned potential took the relaxation's first steps, and DFT finished it. No distortion of lower symmetry was looked for, except any that an order of spins or orbitals brings, so the crystal may be unstable against one.", "The values with spin–orbit coupling rest on a further run, with no atom moved. All the others leave it out. In our tests on six compounds, our DFT code and VASP differed by 0.01 eV per atom on average in the coupling's effect on the formation energy.", "The hull is built from a list of measured and predicted phases of these elements, in the same method. Most of those were relaxed by a learned potential and then loosely by DFT, which in a few left the potential's cell as it was.", "A label such as Rb1 counts that element's sites, in the structure's order.", "The formation energy is relative to bcc Rb, trigonal Te and F₂ molecules.", "The gap of a halide in r²SCAN is typically 25 to 35% too narrow, by our tests."], "values": {"formation_energy_eV_per_atom": -2.576, "energy_above_hull_meV_per_atom": 0, "cohesive_energy_eV_per_atom": 3.64, "band_gap_eV": 5.69, "gap_is_direct": false, "least_direct_gap_eV": 5.72, "density_g_per_cm3": 4.12, "volume_Å3_per_atom": 17.75, "magnetic_order": "none", "formation_energy_with_spin_orbit_eV_per_atom": -2.566, "band_gap_with_spin_orbit_eV": 5.61, "least_direct_gap_with_spin_orbit_eV": 5.64, "dimensions_of_bonding": 3, "is_polar": false, "nearest_neighbours_Å": {"Te–F": 1.9, "Rb–F": 2.88}, "neighbours": {"Rb1": "11 F at 2.88 to 3.16 Å [1 more F at 3.71 Å]", "Rb2": "12 F at 2.92 to 3.20 Å [1 more F at 3.74 Å]", "Te1 and Te2": "5 F at 1.90 to 2.00 Å", "F1, F4, F5 and F6": "1 Te at 1.90 to 1.99 Å and 2 Rb at 2.88 to 3.20 Å", "F2 and F3": "1 Te at 1.92 to 2.00 Å and 3 Rb at 2.92 to 3.16 Å"}, "lowest_mixture_of_other_formulas": [{"formula": "RbTe2F9", "space_group": "P-1", "share_of_atoms": 0.857, "formation_energy_eV_per_atom": -2.439, "structure_is_by_analogy": true}, {"formula": "RbF", "space_group": "Fm-3m", "share_of_atoms": 0.143, "formation_energy_eV_per_atom": -2.87, "structure_is_from": "the Materials Project"}], "energy_above_that_mixture_meV_per_atom": -75}, "measured": ["Measured at an unlisted temperature: a = 14.000 Å, b = 6.288 Å and c = 11.466 Å (Abriel, Materials Research Bulletin 24, 1515, 1989; COD 1529526). The relaxed volume is 1.5% smaller. In the measured cell, the relaxed fractional coordinates put every atom within 0.09 Å of its measured place.", "Measured: volume 18.03 Å³/atom (diffraction)."], "structure": {"cell": {"a": 13.887, "b": 6.28, "c": 11.398}, "sites": [["Rb", "4c", 0.095, 0.25, 0.008], ["Rb", "4c", 0.4023, 0.25, 0.8399], ["Te", "4c", 0.2422, 0.25, 0.5357], ["Te", "4c", 0.4215, 0.25, 0.215], ["F", "4c", 0.0533, 0.25, 0.3295], ["F", "4c", 0.379, 0.25, 0.5128], ["F", "8d", 0.0249, 0.5226, 0.8191], ["F", "8d", 0.0805, 0.535, 0.5882], ["F", "8d", 0.2172, 0.5338, 0.1524], ["F", "8d", 0.2433, 0.5228, 0.9148]], "relaxed_in": "r²SCAN", "before_relaxation": {"source": "a measured one from the Crystallography Open Database", "space_group": "Pnma", "cell": {"a": 14, "b": 6.288, "c": 11.466}, "sites": [["Rb", "4c", 0.0957, 0.25, 0.0054], ["Rb", "4c", 0.4003, 0.25, 0.8381], ["Te", "4c", 0.2405, 0.25, 0.5377], ["Te", "4c", 0.4233, 0.25, 0.2158], ["F", "4c", 0.0521, 0.25, 0.3272], ["F", "4c", 0.3744, 0.25, 0.5177], ["F", "8d", 0.0255, 0.5268, 0.8206], ["F", "8d", 0.0768, 0.5355, 0.5898], ["F", "8d", 0.2206, 0.5358, 0.1514], ["F", "8d", 0.2448, 0.5257, 0.9192]]}}, "notes_on_the_results": {"notes": ["Another structure of this formula, one built by analogy with a form of KTeF₅, in space group Pbcm, lies 4 meV per atom above the crystal, which counts as a tie, and its volume is about 8% larger.", "The relaxed crystal is itself among the listed phases, one from the Materials Project, and the Materials Project or the COD lists a sample in its space group.", "No moments survive from a start with parallel spins.", "The band gap is indirect, from a point near k = (0, 0.42, 0) to Γ. The least direct gap lies at Γ. Here k is in the reciprocal axes of the conventional cell."]}, "run_times": {"relaxation_and_ground_state": ["The learned potential PET-MAD, first guess at the structure, which DFT may not use (56 atoms): 16 s on 4 vCPUs (AMD EPYC).", "Our DFT code, r²SCAN single point, 2 runs (56 atoms): 20 s (12 k-points, spin-polarised) and 22 s (54 k-points) on 16 vCPUs (AMD EPYC).", "Our DFT code, r²SCAN single point (56 atoms, 8 k-points): 30 s on 4 vCPUs (AMD EPYC).", "Our DFT code, r²SCAN relaxation (56 atoms, 12 k-points, 6 steps): 21 s on 16 vCPUs (AMD EPYC).", "Our DFT code, r²SCAN single point with band energies, 3 runs (56 atoms, 12 k-points): from 13 s (bands at 7 k-points) to 24 s (bands at 15 k-points) on 16 vCPUs (AMD EPYC), summing to 61 s.", "Our DFT code, r²SCAN+SOC single point with band energies (56 atoms, 8 k-points, bands at 11 k-points): 44 s on 16 vCPUs (AMD EPYC).", "Together these used 48 vCPU-minutes."]}}